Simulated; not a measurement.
{"molecule": "Rh(Me-amd)(C2H4)", "what": "The cross section and rate for the ionisation of (N,N'-dimethylacetamidinato)(ethylene)rhodium by electrons, with its polarisability, in the gas", "formula": "C6H13N2Rh", "ligands": {"Me-amd": "N,N'-dimethylacetamidinato", "C2H4": "ethylene"}, "about": "Each species is calculated as one molecule in vacuum, in its lowest form found. Molecules are chosen to fill series, and some have never been made.", "series": ["The ions of Rh(C2H4)X, in the gas", "The ions of Rh(Me-amd)L (L neutral), in the gas", "The ions of Rh(Me-amd)(C2H4)ₙ, in the gas"], "method": {"structure": "The lowest form found of the neutral, a singlet, from starts that the learned potential OrbMol-v2 proposed. It was relaxed in ωB97X-D3(BJ), in PySCF.", "cross_section": "The binary-encounter-Bethe (BEB) model of Kim and Rudd (Phys. Rev. A 50, 3954), a formula with no fitted constant, on the binding and kinetic energies of Hartree–Fock orbitals from PySCF 2.15.1. Those are in def2-TZVP. The level with the largest share (59%) of the orbital that ωB97X-D3(BJ)'s ion lacks is moved to ωB97M-V's vertical ionisation energy, as is any that lies above that, and the others keep Hartree–Fock's energies, which are often too deep. The rates depend strongly on those levels, so they're rougher than the peak. It's the total over all the ions that a collision gives, but leaves out excitation followed by autoionisation. Orbitals of like energies are listed together. Atoms beyond Ne have that basis uncontracted, and SBKJC core potentials, after Huo and Kim (Chem. Phys. Lett. 319, 576). Ionisation from those cores is left out.", "on_G₀W₀'s_levels": "The same sum, on ωB97X-D3(BJ)'s orbitals in that basis, with their binding energies from PySCF's G₀W₀ (density-fitted, by analytic continuation), and with no level moved. Each estimates a band of the photoelectron spectrum, without spin–orbit coupling, though beyond about 20 eV a real band often breaks up into satellites. Levels that DFT puts deeper than 40 eV only keep DFT's energies, and are marked so. A level's make-up is Löwdin's, in the free atoms' orbitals.", "dipole_and_polarisability": "ωB97M-V without its VV10 term, in PySCF, with all electrons in x2c-TZVPPall and diffuse functions. The polarisability is the electronic part alone, from the dipole in small static fields."}, "checks_against_measurements": ["On 1 measured peak cross section of a transition metal's compound, BEB on Hartree–Fock's levels is off by 0.30 Å² (2.0%), but that is too few to judge. BEB on G₀W₀'s levels is off by 9.7%.", "The rates, and the cross sections away from the peak, aren't checked.", "On 23 measured first photoelectron bands of transition metals' compounds (mostly closed shells), G₀W₀ is off by a mean of 0.25 eV (2.6%) and at most 0.7 eV, which passes the limit of 5% that was set beforehand. Their deeper levels aren't checked.", "On 16 measured polarisabilities (of hydrides, halides, three metallocenes and OsO4), ωB97M-V is off by a mean of 0.31 Å³ (3.6%), which passes the limit of 6% that was set beforehand, as do its trends. It had no case like this one, so this counts as unchecked."], "doubts": ["Some of these results are doubtful; see the notes after them."], "vertical_ionisation_energy_eV": {"ωB97M-V": 6.79, "PBE0-D3(BJ)": 6.65, "r²SCAN-D4": 6.53, "B2GP-PLYP-D3(BJ)": 6.91}, "Hartree–Fock_orbitals_[binding_eV,kinetic_eV,electrons]": [[8.1, 53.6, 2, "moved to the ionisation energy"], [8.7, 65.1, 2], [9.2, 61.9, 2], [10.3, 59.9, 2], [10.5, 41.3, 2], [10.8, 72.0, 2], [11.9, 46.8, 2], [12.4, 43.1, 2], [12.8, 37.1, 2], [13.5, 29.7, 2], [14.4, 39.4, 2], [14.9, 31.4, 2], [15.3, 28.3, 4], [15.8, 30.4, 4], [17.0, 26.5, 4], [17.7, 34.3, 4], [19.2, 42.0, 2], [21.5, 33.7, 2], [23.7, 41.7, 2], [25.9, 37.8, 2], [27.4, 38.7, 4], [31.0, 50.0, 2], [34.2, 49.2, 2], [62.9, 64.8, 6], [100.4, 43.2, 2], [306.0, 436.0, 12], [422.4, 601.9, 4]], "BEB_cross_section_Å²": {"8 eV": 0.277, "10 eV": 0.949, "12 eV": 2.15, "15 eV": 4.58, "20 eV": 9.76, "30 eV": 17.6, "50 eV": 24.2, "70 eV": 25.8, "100 eV": 25.3, "200 eV": 20.4, "500 eV": 12.1, "1000 eV": 7.39}, "its_peak": {"eV": 76, "Å²": 25.8}, "BEB_rate_coefficient_for_Maxwellian_electrons_m³_per_s": {"kT = 2 eV": {"value": 1.3e-15, "with_the_methods'_highest_and_lowest_ionisation_energies": [1.2e-15, 1.5e-15]}, "kT = 3 eV": {"value": 7.5e-15, "with_the_methods'_highest_and_lowest_ionisation_energies": [7.3e-15, 7.9e-15]}, "kT = 5 eV": {"value": 3.9e-14, "with_the_methods'_highest_and_lowest_ionisation_energies": [3.9e-14, 4.1e-14]}, "kT = 10 eV": {"value": 1.8e-13, "with_the_methods'_highest_and_lowest_ionisation_energies": [1.8e-13, 1.9e-13]}}, "on_G₀W₀'s_levels": {"G₀W₀_levels_[binding_eV,kinetic_eV,electrons,make-up]": [[6.9, 65.4, 4, "66% Rh 4d, 22% N 2p"], [7.9, 60.2, 2, "57% Rh 4d"], [8.0, 72.9, 2, "91% Rh 4d"], [8.7, 54.2, 2, "48% Rh 4d, 30% N 2p"], [9.7, 41.7, 2, "54% C 2p, 27% N 2p"], [10.7, 42.8, 2, "40% C 2p, 34% N 2p"], [11.5, 45.0, 2, "32% N 2p, 29% C 2p"], [11.9, 34.1, 2, "44% C 2p, 28% H 1s"], [12.3, 31.5, 2, "46% C 2p, 39% H 1s"], [13.5, 39.2, 2, "52% C 2p, 23% N 2p"], [14.1, 33.4, 4, "58% C 2p, 29% H 1s"], [14.4, 29.0, 4, "58% C 2p, 32% H 1s"], [14.8, 29.2, 2, "53% C 2p, 28% H 1s"], [15.5, 26.7, 4, "60% C 2p, 23% H 1s"], [16.2, 34.6, 4, "49% C 2p, 24% N 2p"], [17.3, 42.8, 2, "37% C 2p"], [18.9, 34.6, 2, "36% C 2s, 35% H 1s"], [21.1, 43.2, 2, "31% C 2s, 30% H 1s"], [22.9, 38.8, 2, "39% C 2s, 25% H 1s"], [23.7, 39.7, 4, "56% C 2s, 24% H 1s"], [26.5, 50.8, 2, "43% N 2s, 24% C 2p"], [29.1, 50.1, 2, "41% N 2s, 33% C 2s"], [54.9, 65.3, 4, "100% Rh 4p", "DFT's"], [55.7, 64.9, 2, "98% Rh 4p", "DFT's"], [88.5, 43.8, 2, "97% Rh 4s", "DFT's"], [280.0, 435.5, 12, "99% C 1s", "DFT's"], [391.8, 601.4, 4, "100% N 1s", "DFT's"]], "BEB_cross_section_Å²": {"8 eV": 0.442, "10 eV": 1.96, "12 eV": 3.82, "15 eV": 7.18, "20 eV": 13.6, "30 eV": 22.5, "50 eV": 29.4, "70 eV": 30.8, "100 eV": 29.8, "200 eV": 23.7, "500 eV": 13.9, "1000 eV": 8.44}, "its_peak": {"eV": 72, "Å²": 30.8}, "BEB_rate_coefficient_for_Maxwellian_electrons_m³_per_s": {"kT = 2 eV": 2.3e-15, "kT = 3 eV": 1.2e-14, "kT = 5 eV": 5.7e-14, "kT = 10 eV": 2.4e-13}, "agreement": "Its first level, at 6.86 eV, is within 1% of ωB97M-V's vertical ionisation energy without its spin–orbit shift. Its peak is 19% above that on Hartree–Fock's levels, and its rate at kT = 3 eV is 61% above theirs."}, "in_ωB97M-V": {"dipole_moment_D": 2.5, "mean_polarisability_Å³": 19.1}, "atoms_in_ωB97X-D3(BJ)_Å": "Rh 0.000 0.000 0.000; C 2.846 -0.576 -1.611; N 1.856 -0.787 -0.577; C 1.348 -1.985 -0.339; C 1.798 -3.270 -0.977; N 0.316 -1.893 0.508; C -0.657 -2.949 0.665; H 2.491 -0.871 -2.617; H 3.779 -1.129 -1.403; H 3.104 0.492 -1.648; H 1.640 -4.121 -0.300; H 1.215 -3.453 -1.893; H 2.860 -3.225 -1.251; H -1.387 -2.649 1.430; H -0.179 -3.879 1.017; H -1.211 -3.173 -0.266; C -1.494 0.655 1.287; C -2.069 0.165 0.095; H -1.420 1.739 1.450; H -1.508 0.063 2.210; H -2.562 -0.813 0.067; H -2.437 0.873 -0.660", "notes_on_the_results": {"doubts": ["In B2GP-PLYP-D3(BJ), Rh(Me-amd)(C2H4)⁺ at the neutral's structure slid away from the electronic state that it started in."]}, "run_times": ["ωB97X-D3(BJ) relaxations of a neutral species, with its vibrations, and its single points in four functionals and with spin–orbit coupling, and its ions at that structure, its Hartree–Fock orbitals and its dipole in small fields, in PySCF (22 atoms): 2,692 s on 8 vCPUs (AMD EPYC).", "ωB97X-D3(BJ) single points of a neutral and its cation, with the neutral's Hartree–Fock orbitals and G0W0 levels, in PySCF (22 atoms): 215 s on 8 vCPUs (AMD EPYC)."]}